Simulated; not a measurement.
{"formula": "Sr7GeN6", "space_group": "Pbcn", "property": "spin–orbit splittings at the band edges", "method": {"name": "r²SCAN with spin–orbit coupling", "program": "dft", "known_error": "In our tests on 11 semiconductors with no atom heavier than tellurium, r²SCAN's split-off energies were typically 5% under the measured ones (in Carrier and Wei, arXiv:cond-mat/0403409), while its gaps are usually too narrow, and its spin splittings have had only one test against measurement (Sakano et al., arXiv:1205.3005)."}, "notes": ["The bands, and so the gap, were made self-consistent with spin–orbit coupling, with no atom moved.", "The crystal has an inversion, which with time reversal keeps every level twofold, so no band's spins are split.", "Coordinates of k are in the reciprocal axes of the conventional cell.", "The remaining notes are on the crystal's structure and ground state.", "The gap in r²SCAN is typically 20 to 30% too narrow, by our tests."], "structure": {"cell": {"a": 11.555, "b": 6.565, "c": 13.832}, "sites": [["Sr", "4c", 0, 0.0624, 0.25], ["Sr", "8d", 0.0383, 0.2367, 0.5211], ["Sr", "8d", 0.205, 0.3914, 0.1228], ["Sr", "8d", 0.2253, 0.3555, 0.8741], ["Ge", "4c", 0, 0.5725, 0.25], ["N", "8d", 0.0448, 0.4043, 0.3559], ["N", "8d", 0.1264, 0.2572, 0.7091], ["N", "8d", 0.1661, 0.0945, 0.9975]], "relaxed_in": "r²SCAN", "starting_structure": "a measured one from the Crystallography Open Database"}, "values": {"r²SCAN_gap_without_the_coupling_eV": 1.63, "r²SCAN_gap_with_the_coupling_eV": 1.63, "valence_top_at": "near k = (0.33, 0.37, 0)", "conduction_bottom_at": "Γ", "valence_spin_splitting_meV": 0, "valence_spin_splitting_coefficient_α_eV_Å": 0, "conduction_spin_splitting_meV": 0, "conduction_spin_splitting_coefficient_α_eV_Å": 0}, "ground_state": {"method": "r²SCAN", "program": "dft", "energy_above_hull_meV_per_atom": 0, "magnetic_order": "none"}, "notes_on_the_results": {"notes": ["Without the coupling, neither edge is a threefold level that lies clear of the other bands, so no split-off energy is given."]}, "run_times": {"this_property": ["r²SCAN+SOC single point with band energies (56 atoms, 8 k-points, with a search for the band edges over many further k-points): 82 s on 16 vCPUs (AMD EPYC)."]}}